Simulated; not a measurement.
{"formula": "MgNiIn5", "space_group": "P4/mmm", "property": "optical response and colour of a metal", "method": {"name": "r²SCAN", "program": "dft", "known_error": "In our tests on 21 metals, its reflectance near 633 nm missed the measured one by 4 percentage points in the median, but by 19 to 28 in copper, TiN and AuAl₂, and in an earlier test by 38 in VN."}, "notes": ["The spectrum is that of independent particles, without local fields or spin–orbit coupling. The free electrons' damping isn't calculated, but taken as 0.1 eV. The transitions between bands are smeared by 0.1 eV, and their lifetimes, which would smooth peaks and dips, are left out.", "A reflectance is a flat surface's at normal incidence, and the colour is that of its mirror reflection in daylight. They and ε are means over polarisations. The film is free-standing and has that mean ε, and the sunlight is AM1.5G. The sphere is far smaller than the wavelength, and a value for a range is a mean over photon energy.", "The lowest plasmon is taken as the first energy at which ε₁ rises through zero with an ε₂ under 2, or under 5 if that zero is sharp. The strongest peak of energy loss can lie far higher. Over 8 eV ε₁ often grazes zero, so the plasmon can be many eV wide, and another zero could have counted. Its energy hasn't been tested against measurement."], "structure": {"cell": {"a": 4.469, "c": 7.727}, "sites": [["Mg", "1a", 0, 0, 0], ["Ni", "1b", 0, 0, 0.5], ["In", "1c", 0.5, 0.5, 0], ["In", "4i", 0, 0.5, 0.3042]], "relaxed_in": "r²SCAN", "starting_structure": "a calculated one from the Alexandria database"}, "values": {"unscreened_plasma_energy_of_free_electrons_eV": 7.06, "polarisation_of_plasmon_and_onset": "none, as they are those of the mean ε", "lowest_plasmon_eV": 11.75, "interband_onset_eV": null, "reflectance_percent": {"450 nm": 75, "550 nm": 77, "633 nm": 77, "650 nm": 76}, "permittivity_at_633_nm": {"ε1": -24, "ε2": 26}, "interband_ε2": {"0.5 eV": 136, "0.75 eV": 67, "1 eV": 45, "1.25 eV": 33, "1.5 eV": 32, "2 eV": 25, "3 eV": 12, "5 eV": 2.5}, "plasmonic_quality_−ε1/ε2_at_633_nm": 0.91, "colour_CIELAB": {"L*": 90, "a*": 0, "b*": 1, "C*": 1}, "sunlight_absorbed_by_an_opaque_piece_percent": 21, "daylight_through_a_10_nm_film_percent": 15, "width_of_hyperbolic_range_eV": 0.0, "absorption_of_a_small_sphere_in_water_um2_per_um3": {"400 to 700 nm": 8.8, "700 to 1350 nm": 2.4}, "mean_interband_ε2_from_800_to_2500_nm": 55}, "ground_state": {"method": "r²SCAN", "program": "dft", "energy_above_hull_meV_per_atom": 56, "magnetic_order": "none"}, "notes_on_the_results": {"notes": ["The free electrons' plasma energy is 7.06 eV (7.0 across c and 7.1 along c). With the transitions between bands, the lowest plasmon lies at 11.75 eV, where the mean ε₁ rises through zero and ε₂, with the free electrons' part, is 0.28.", "The mean ε₂ of the transitions between bands is already over 1 at 0.3 eV, the lowest energy that is looked at, so no onset is given. A clear window, in which it stays under 1 just above the plasmon, is looked for only where the plasmon lies under 5 eV.", "At 633 nm, depending on the polarisation, it reflects 75% across c and 80% along c, a contrast of 6 points by the unrounded values.", "The absorption of a small sphere of it in water has no strong, clear peak between 0.5 and 5 eV, but rises to 108 μm² per μm³ by 5 eV. The sphere's plasmon needs ε₁ near −3.5 and a small ε₂."]}, "run_times": {"this_property": ["r²SCAN single point with independent-particle optics (7 atoms, 384 k-points, 192-point k-mesh for the optics, 99 bands, k·p interpolation between the k-points): 58 s on 4 vCPUs (Intel Xeon)."]}}